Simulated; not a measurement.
{"formula": "LiBa4U3O12", "space_group": "Im-3m", "property": "refractive index and optical absorption", "method": {"name": "r²SCAN+U by independent particles, moved to HSE06's gap, without excitons, local fields, phonons or spin–orbit coupling", "program": "dft", "known_error": "We have no test on magnets, and in our tests on 54 other crystals with direct gaps over 1.2 eV, it missed the refractive index measured below the gap by 3% on average."}, "notes": ["In a magnet one shift for all transitions is crude, and those within an ion's own shell, which colour many such crystals, are missing. With uranium, spin–orbit coupling could lower the edge by anything from almost nothing to about 1.2 eV, and no value from this spectrum is corrected for that. If p, d or f levels of uranium form a band edge, spin–orbit coupling mixes them, which can brighten a weak or forbidden transition, though not one that parity forbids. r²SCAN+U misplaces the f levels of uranium, so the transitions from or to them are unreliable.", "Spin–orbit coupling, which is left out, splits a partly filled f shell, and may change the gap and this spectrum markedly.", "The onsets share the error of HSE06's gap. We have no test on such magnets, and in our tests on four magnetic dioxides of actinides HSE06 missed the measured gap by 0.3 eV on average.", "The remaining notes are on the crystal's structure and ground state.", "The ground state's moments on uranium are the spins alone, without the orbital moments that spin–orbit coupling brings. The real moments on uranium, and their order, may be quite different, or they may vanish.", "In our tests on UO₂, CeO₂ and CeF₃, the gap in r²SCAN+U was about 1 to 3 eV too narrow (against the measured gaps in Chen and Kaltsoyannis, J. Phys. Chem. C 126, 11426, 2022; Lukens et al., Chemical Science, 2023; and Itoh et al., Journal of Luminescence, 2009).", "With spin–orbit coupling a gap in r²SCAN+U is usually too narrow, so it needn't be nearer the real one than the gap without.", "r²SCAN+U can choose the wrong magnetic order, or give one to a crystal that really has none."], "caution": "The crystal's structure or ground state is in some doubt; see the notes after the results.", "values": {"refractive_index_at_long_wavelengths": 1.98, "electronic_permittivity": 3.91, "refractive_index_at_589_nm": 2.02, "abbe_number": 37, "onset_of_direct_absorption_at_1_per_μm_eV": 4.66, "onset_above_band_gap_eV": 0.84, "onset_of_direct_absorption_at_10_per_μm_eV": 5.77, "direct_absorption_at_589_nm_per_μm": 0, "efficiency_of_an_ideal_solar_cell_0.5_μm_thick_by_direct_absorption_percent": 0.0}, "structure": {"cell": {"a": 8.721}, "sites": [["Li", "2a", 0, 0, 0], ["Ba", "8c", 0.25, 0.25, 0.25], ["U", "6b", 0, 0.5, 0.5], ["O", "12d", 0.25, 0, 0.5], ["O", "12e", 0.2665, 0, 0]], "relaxed_in": "r²SCAN+U (U = 1 eV on uranium)", "starting_structure": "a calculated one from the Alexandria database"}, "ground_state": {"method": "r²SCAN+U", "program": "dft", "energy_above_hull_meV_per_atom": 8, "magnetic_order": "antiferromagnetic"}, "notes_on_the_results": {"notes": ["Every transition is moved up by 1.28 eV, which makes the least direct gap 3.82 eV, as in HSE06. That is also its band gap, to within 0.02 eV. The calculated cell, of 40 atoms, is nearly 8 copies of a smaller one, whose bands it folds together, so the least direct gap here may be an indirect gap of that smaller cell.", "The transition across r²SCAN+U's least direct gap is forbidden or nearly so: its Kane energy 2|p|²/m is under 0.01 eV. The first transition at that point whose mean Kane energy is 1 eV or more lies 1.96 eV higher.", "Direct absorption that is under 1 per μm, but can still matter in a thick piece, begins at the least direct gap of 3.82 eV.", "Up to 11 eV, the mean ε₂, smoothed by 0.1 eV, has peaks of 3.1 at 6.6 eV and 9.0 at 8.9 eV.", "The remaining notes are on the crystal's structure and ground state.", "The crystal lies 8 meV per atom above another structure of this formula, one built by analogy with a form of LiBa₄Ta₃O₁₂, in space group P6_3mc.", "One compound that might be among its lowest competing phases, Ba₁₇U₁₁O₄₂ (from the Materials Project, space group P-1, with 70 atoms in its primitive cell), went uncalculated, so the energy above the hull may be too low.", "The ground state's band edges weren't searched for again with spin–orbit coupling, so its gap with that may be too wide."]}, "run_times": {"this_property": ["HSE06 single point with band energies, 2 runs (40 atoms, 3×3×3 k-mesh, bands at 3 k-points, spin-polarised): 7.2 to 8.6 min each on 32 vCPUs (Intel Xeon).", "PBEsol+U single point, 2 runs (40 atoms, 4 k-points, spin-polarised): 28 to 33 s each on 4 vCPUs (Intel Xeon).", "PBEsol+U search for the lowest filling of the orbitals (40 atoms, 4 k-points, spin-polarised, light settings): 31 s on 4 vCPUs (Intel Xeon).", "r²SCAN+U single point with independent-particle optics, 2 runs (40 atoms, 54 k-points, spin-polarised): 53 s (1 k-point for the optics, 179 empty bands) and 84 min (246 empty bands, k·p interpolation between the k-points) on 16 vCPUs (Intel Xeon).", "Together these used 31 vCPU-hours."]}}